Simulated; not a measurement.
{"formula": "HfNiGe2", "space_group": "P4/nmm", "property": "plasma frequency and Fermi velocity", "method": {"name": "r²SCAN", "program": "The DFT code and BoltzTraP2 26.3.1", "known_error": "In our tests on 28 metals, its plasma frequencies missed the measured ones by 13% in the median and were mostly too high, most of all in the magnets Fe and FeSn, at 1.7 and 2.6 times the measured."}, "notes": ["BoltzTraP2 interpolated the bands from 1001 irreducible k-points. The sums over the Fermi surface are at 300 K, without spin–orbit coupling. The plasma frequency is Drude's, unscreened. All electrons are taken to have one mean free path λ, which isn't calculated. Correlations that make electrons heavier are left out."], "structure": {"origin_choice": 2, "cell": {"a": 3.792, "c": 8.782}, "sites": [["Hf", "2c", 0.25, 0.25, 0.2545], ["Ni", "2a", 0.75, 0.25, 0], ["Ge", "2b", 0.75, 0.25, 0.5], ["Ge", "2c", 0.25, 0.25, 0.8385]], "relaxed_in": "r²SCAN", "starting_structure": "a calculated one from the Alexandria database"}, "values": {"plasma_frequency_eV": 4.19, "rms_fermi_velocity_1e5_m_per_s": 4.65, "resistivity_times_mean_free_path_1e-16_ohm_m2": 13.9, "lowest_plasma_frequency_eV": 3.53, "highest_plasma_frequency_eV": 4.48, "resistivity_times_mean_free_path_along_best_axis_1e-16_ohm_m2": 11.7, "resistivity_times_mean_free_path_along_worst_axis_1e-16_ohm_m2": 22.7}, "ground_state": {"method": "r²SCAN", "program": "dft", "energy_above_hull_meV_per_atom": 90, "magnetic_order": "none"}, "notes_on_the_results": {"notes": ["The plasma frequency is 4.48 eV in the ab plane and 3.53 along c, with a root mean square of 4.19. On their own k-mesh, these sums have 0.49 states per eV and atom at the Fermi level.", "The resistivity times λ is 11.7 × 10⁻¹⁶ Ω m² in the ab plane and 22.7 along c, with a harmonic mean of 13.9."]}, "run_times": {"this_property": ["r²SCAN single point with band energies, 2 runs (8 atoms, 384 k-points): 16 s (bands at 72 k-points) and 18 s (bands at 165 k-points) on 4 vCPUs (AMD EPYC).", "r²SCAN single point with band energies, 5 runs (8 atoms, 384 k-points): from 12 s (bands at 400 k-points) to 17 s (bands at 1,001 k-points) on 16 vCPUs (AMD EPYC), summing to 76 s.", "BoltzTraP2, band interpolation and Boltzmann transport, 4 runs (8 atoms, 5 bands): from 4 s (72 irreducible k-points) to 11 s (1,001 irreducible k-points) on 4 vCPUs (AMD EPYC), summing to 25 s.", "Together these used 24 vCPU-minutes."]}}